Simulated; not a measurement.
{"step": "AlHBr* → AlH* + Br*", "face": "Al₃Ta(110)", "about": "Part of a network of reactions for the thermal atomic layer deposition of Al3Ta on itself. The slab was cut from the crystal at rev-vdW-DF2's lattice (a = 3.846, c = 8.550 Å), and is 8.1 Å thick, with its lowest 57% of atoms held and Al outermost. In rev-vdW-DF2 it had the lowest surface energy of 23 endings of 9 low-index faces that aren't polar, each in its smallest cell, at chemical potentials midway between those of the film's equilibria with its two neighbouring solids. In rev-vdW-DF2's tests of this slab with Cl, CO and an adatom, a finer k-mesh than the energies' moved an energy of adsorption by up to 0.01 eV (0.7%), a wider cell (where the site was the same) by 0.01 eV (0.6%), and more held layers by 0.04 eV (2.3%), where the percentages are of those energies' mean size.", "method": "Plane-wave PAW DFT in our DFT code. rev-vdW-DF2 made the structures and vibrations, from starts that learned potentials proposed, and r²SCAN+rVV10, optB88-vdW and RPBE are single points on those structures. optB88-vdW is close kin to rev-vdW-DF2, so their agreement shows little, and RPBE has no dispersion, so it binds large fragments too weakly. A star marks what is adsorbed. Each fragment is alone in its cell on a clean face, where a film that grows is crowded and rough. Energies are electronic, with no zero-point energy unless they say so. The slab is Al66Ta18, with its lowest 48 atoms held, in a cell of 1.40 nm² by 25 Å, with a dipole correction. Its k-mesh is 2×2 shifted for structures and 3×3 for energies, which are extrapolated from a Gaussian smearing of 0.2 eV. Each energy had a search for lower electronic states. rev-vdW-DF2's also tested for a magnet, and the other methods have spin only where it found one. Wavenumbers are with the slab held still, so by the reduced mass the stretch of a bond to one of its atoms is too low, by up to about half where that atom is much the lighter. Reactants and products are each at their lowest found, and apart, from runs that aren't among those timed here. Atoms count as bonded within 1.22 times the sum of their covalent radii plus 0.1 Å, and hollows of different stacking aren't told apart.", "search": "The learned potential PET-MAD began 18 scans and 40 guesses with the bonds half made, and refined the lowest, which it also tried at 24 other places. Another learned potential climbed from 32 copies of the lowest tops. DFT tried 2 of the lowest paths, and a lower one may exist. Moves between sites and conformers are taken to be faster than the step. One calculator jumped between all these structures, which is the likely cause of any warning on its trajectory's energy.", "known_errors": ["Against 15 barriers of small molecules on Ru, Rh, Ir and NiAl, derived from measurements (three are those of functionals that match molecular beams, one of them RPBE), the mean absolute error was 0.41 eV (46% of the mean size) in rev-vdW-DF2, 0.50 (55%) in r²SCAN+rVV10, 0.35 (39%) in optB88-vdW and 0.16 (18%) in RPBE. On average rev-vdW-DF2 put the 7 from the gas 0.56 eV (77%) too low, the 5 splittings on the surface 0.29 eV (31%) too low and the 3 recombinations 0.28 eV (22%) too high. In rev-vdW-DF2, 29 differences between them of over 0.2 eV (0.87 on average) were 58% off, and 86% had the right sign. So rev-vdW-DF2 missed our pass mark (0.2 eV and 25%, with differences under 50% off and 85% right in sign). RPBE met it. Trends between faces are barely tested. No measured case had a halogen, a precursor or a large ligand, or was on Mo or a silicide.", "In all 26 whole reactions that were checked against tabulated enthalpies (of metal halides, carbonyls and RuO₄), all four methods put the way from the gaseous precursor to the film too far uphill, by a mean 1.6 to 1.9 eV a molecule (47% to 57% of the mean size). Their spread doesn't show this error, and how it's shared among the steps is unknown.", "A random 162 steps were searched again on PET-MAD alone, about three times as hard and from another seed. In rev-vdW-DF2 its top was over 0.1 eV lower (about 14% of a typical barrier) in 24, and that much higher in 11. Only 10 of the lower ones were converged saddles that lead to the products, and those were at most 0.5 eV lower.", "As a test of the program alone, VASP made r²SCAN+rVV10 single points on the same structures for 1099 steps of smaller fragments without spin. Its barriers differed from our DFT code's by a mean 0.004 eV (0.6% of their mean size), and by at most 0.03."], "outcome": "The top is a saddle that was converged on DFT's forces, with a negative curvature along its mode. DFT relaxations from its two sides gave the structures before and after it. Those could stop at 0.05 eV/Å, so either may be a shelf and no true minimum.", "top_above_the_reactants_eV": {"rev-vdW-DF2": 0.46, "r²SCAN+rVV10": 0.6, "optB88-vdW": 0.47, "RPBE": 0.58, "range": "0.14 eV, 27% of their mean size (0.14 eV without RPBE)"}, "reaction_energy_eV": {"rev-vdW-DF2": 0.4, "r²SCAN+rVV10": 0.6, "optB88-vdW": 0.39, "RPBE": 0.43, "range": "0.21 eV, 46% of their mean size (0.21 eV without RPBE)", "signs": "agree"}, "rates": {"about": "By transition-state theory, at kT/h over the highest in free energy of the top and the two sides, with no tunnelling, diffusion or count of equivalent paths. Where two fragments meet, a constant is per site, and is to be multiplied by both coverages. The adsorbate's atoms vibrate harmonically on a rigid slab, with imaginary modes and those under 50 cm⁻¹ raised to that, which understates the entropy of what is loosely bound.", "°C": [200, 300, 400], "forward": {"rev-vdW-DF2_zero_point_change_to_the_top_eV": -0.04, "rev-vdW-DF2_prefactor_over_the_top_at_300_°C_per_s": "2.5e+12", "log10_rate_constant_per_s": {"rev-vdW-DF2": [7.9, 8.7, 9.3], "r²SCAN+rVV10": [6.4, 7.4, 8.2], "optB88-vdW": [7.7, 8.6, 9.2], "RPBE": [6.6, 7.7, 8.4], "range": [1.5, 1.3, 1.1], "range_without_RPBE": [1.5, 1.3, 1.1]}}, "backward": {"rev-vdW-DF2_zero_point_change_to_the_top_eV": 0.0, "rev-vdW-DF2_prefactor_over_the_top_at_300_°C_per_s": "1.3e+12", "log10_rate_constant_per_s": {"rev-vdW-DF2": [11.4, 11.6, 11.6], "r²SCAN+rVV10": [12.1, 12.1, 12.1], "optB88-vdW": [11.2, 11.4, 11.5], "RPBE": [10.5, 10.8, 11.0], "range": [1.6, 1.3, 1.1], "range_without_RPBE": [0.9, 0.7, 0.6]}}}, "in_rev-vdW-DF2": {"apart": {"AlHBr*": "Al to 3 Al and 1 Ta; H to 1 Al", "AlH*": "Al to 5 Al; H to 1 Al", "Br*": "Br to 2 Al"}, "along_the_path": {"before": {"eV_against_the_top_on_the_structures_mesh": -0.36, "parting_Al1–Br2_Å": 2.46, "bonded": "Al to 3 Al and 1 Ta; Br to 1 Al; H to 1 Al"}, "top": {"eV_against_the_top_on_the_structures_mesh": 0.0, "parting_Al1–Br2_Å": 3.65, "bonded": "Al to 3 Al and 1 Ta; Br to 2 Al; H to 1 Al"}, "after": {"eV_against_the_top_on_the_structures_mesh": -0.01, "parting_Al1–Br2_Å": 4.0, "bonded": "Al to 3 Al and 1 Ta; Br to 2 Al; H to 1 Al"}}, "at_the_top": {"bonds_to_the_slab_Å": {"Al1–Al(s)": [2.59, 2.64, 3.12], "Al1–Ta(s)": [2.71], "Br2–Al(s)": [2.48, 2.89], "H3–Al(s)": [1.87]}, "own_bonds_Å": {"Al1–H3": 1.74}, "bader_charge_e": -1.07, "bader_charges_e": {"Al1": 0.54, "Br2": -0.78, "H3": -0.83}, "work_function_eV": {"clean": 4.01, "with_it": 4.38}, "d_band_centre_of_the_bonded_atoms_when_clean_eV": 0.47, "largest_move_of_a_slab_atom_Å": 0.17, "wavenumbers_cm-1": "34i 44 98 142 204 239 475 735 1317", "structure_Å": "Al1 0.00 0.00 1.29; Br2 3.01 -1.79 2.33; H3 -0.74 -1.48 1.81; Ta(s) 0.70 -0.07 -1.33; Al(s) -2.02 -0.06 -1.08; Al(s) -0.72 2.20 0.12; Al(s) -0.72 -2.25 0.10; Al(s) 2.03 -2.17 0.08; Al(s) 4.75 -2.19 0.05"}}, "run_times": ["a search for a fragment's poses with the learned potential PET-MAD (87 atoms): 267 s on 16 vCPUs (Intel Xeon).", "a search for a step's saddles with the learned potential PET-MAD (87 atoms): 1,020 s on 16 vCPUs (AMD EPYC).", "rev-vdW-DF2 search for a saddle and its ends in our DFT code, with the learned potential PET-MAD choosing the steps (87 atoms): 2,059 s on 16 vCPUs (AMD EPYC).", "rev-vdW-DF2 relaxation of a slab in our DFT code (84 atoms): 35 s on 16 vCPUs (AMD EPYC).", "rev-vdW-DF2 single point on a slab in our DFT code, with a search for lower electronic states, 3 runs (84 to 87 atoms): 18 to 240 s each on 16 vCPUs (AMD EPYC).", "r²SCAN+rVV10 single point on a slab in our DFT code, with a search for lower electronic states, 2 runs (84 to 87 atoms): 116 to 126 s each on 16 vCPUs (AMD EPYC).", "optB88-vdW single point on a slab in our DFT code, with a search for lower electronic states, 2 runs (84 to 87 atoms): 29 to 123 s each on 16 vCPUs (AMD EPYC, Intel Xeon).", "RPBE single point on a slab in our DFT code, with a search for lower electronic states, 2 runs (84 to 87 atoms): 28 to 29 s each on 16 vCPUs (AMD EPYC).", "searches for saddles and their ends with a learned potential, and not DFT (87 atoms): 7 s on one shared H100.", "rev-vdW-DF2 force constants of an adsorbate by finite differences in our DFT code (87 atoms): 206 s on 16 vCPUs (AMD EPYC)."]}